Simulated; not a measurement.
{"formula": "MoS2Br12", "space_group": "C2/m", "property": "refractive index and optical absorption", "method": {"name": "r²SCAN+U+rVV10 by independent particles, moved to HSE06's gap, without excitons, local fields, phonons or spin–orbit coupling", "program": "dft", "known_error": "We have no test on magnets, and in our tests on 54 other crystals with direct gaps over 1.2 eV, it missed the refractive index measured below the gap by 3% on average."}, "notes": ["In a magnet one shift for all transitions is crude, and those within an ion's own shell, which colour many such crystals, are missing.", "The onsets share the error of HSE06's gap. In our one test on a magnet of a 4d or 5d metal HSE06's gap was about 2 eV wider than the measured one, and in 44 magnetic insulators of 3d metals it missed by 0.7 eV on average.", "The remaining notes are on the crystal's structure and ground state.", "r²SCAN+U+rVV10 can choose the wrong magnetic order, or give one to a crystal that really has none.", "With a U, an order of the d orbitals can distort a crystal far more than it really does."], "caution": "Some of these results are doubtful; see the notes after them.", "values": {"refractive_index_at_long_wavelengths": 2.38, "electronic_permittivity": 5.68, "refractive_index_at_589_nm": 2.83, "refractive_index_at_589_nm_by_polarisation": {"at 21° from a": 2.55, "along b": 2.77, "at 17° from c": 3.17}, "birefringence_at_long_wavelengths": 0.455, "birefringence_at_589_nm": 0.613, "abbe_number": null, "onset_of_direct_absorption_at_1_per_μm_eV": 1.38, "onset_above_band_gap_eV": 0.1, "onset_of_direct_absorption_at_10_per_μm_eV": 2.63, "direct_absorption_at_589_nm_per_μm": 6.7, "efficiency_of_an_ideal_solar_cell_0.5_μm_thick_by_direct_absorption_percent": 26.9}, "structure": {"cell": {"a": 12.182, "b": 10.957, "c": 8.119, "beta": 93.8}, "sites": [["Mo", "2a", 0, 0, 0], ["S", "4i", 0.273, 0, 0.3093], ["Br", "4i", 0.2022, 0, 0.92], ["Br", "4i", 0.2411, 0, 0.5796], ["Br", "8j", 0.0551, 0.1621, 0.2132], ["Br", "8j", 0.1138, 0.3427, 0.7201]], "relaxed_in": "r²SCAN+U+rVV10 (U = 2.7 eV on Mo)", "starting_structure": "a calculated one, made by putting other elements into a structure from the Materials Project or the Crystallography Open Database and relaxing it with the learned potential PET-OMat"}, "ground_state": {"method": "r²SCAN+U+rVV10", "program": "dft", "energy_above_hull_meV_per_atom": 53, "magnetic_order": "antiferromagnetic", "kind_of_order_is_decided_in_this_method": false}, "notes_on_the_results": {"notes": ["Every transition is moved up by 0.41 eV, which makes the least direct gap 1.34 eV, as in HSE06. The band gap in HSE06 is 1.28 eV, and without phonons nothing is absorbed between the two.", "The transition across r²SCAN+U+rVV10's least direct gap is forbidden or nearly so: its Kane energy 2|p|²/m is under 0.01 eV. The first transition at that point whose mean Kane energy is 1 eV or more lies 1.25 eV higher.", "Some polarisation reaches 1 per μm at 1.36 eV, and each has done so by 1.78 eV. But they don't all reach it at once until 2.08 eV.", "Up to 8 eV, the mean ε₂, smoothed by 0.1 eV, has a peak of 9.7 at 3.1 eV.", "Light of 589 nm lies above the direct gap, so the index there is the real part of a complex one, which we haven't tested and which can change fast with the wavelength. The mean index rises by 0.4373 from 656 to 486 nm, for an Abbe number of 4.2, which doesn't count, since the crystal absorbs at or near those wavelengths.", "Sunlight (AM1.5G) offers 36.3 mA/cm² above the band gap of 1.28 eV, of which a film 500 nm thick on a mirror, with no reflection at its front, absorbs 29.8 by direct transitions. With only the radiative loss of a perfect absorber with that gap, a film's efficiency would be 26.9%.", "The remaining notes are on the crystal's structure and ground state.", "The crystal's relaxation began in space group R-3m with 15 atoms in the primitive cell, and didn't keep that symmetry.", "The magnetic order is undecided, since the lowest states are too close to rank with confidence. The spins lie 8.1 Å or more apart and hardly couple, so they would be paramagnetic at all but the lowest temperatures.", "The gap depends on the order: in r²SCAN+U+rVV10 and on the same k-points, another state, with a net moment of 2.0 μB per formula unit, has a gap that is 0.09 eV narrower.", "The gap in r²SCAN+U+rVV10 may be too narrow, but a U on Mo or W can also open a gap in a crystal that is really a metal."]}, "run_times": {"this_property": ["HSE06 single point with band energies, 2 runs (30 atoms, 9 k-points, bands at 5 k-points, spin-polarised): 59 to 95 s each on 32 vCPUs (Intel Xeon).", "PBEsol+U single point, 2 runs (30 atoms, 4 k-points, spin-polarised): 17 s each on 4 vCPUs (Intel Xeon).", "PBEsol+U search for the lowest filling of the orbitals (30 atoms, 4 k-points, spin-polarised, light settings): 3.5 min on 4 vCPUs (Intel Xeon).", "r²SCAN+U+rVV10 single point with independent-particle optics (30 atoms, 48 k-points, 24-point k-mesh for the optics, 303 bands, k·p interpolation between the k-points, spin-polarised): 8.7 min on 16 vCPUs (Intel Xeon).", "r²SCAN+U+rVV10 single point with independent-particle optics (30 atoms, 48 k-points, 1 k-point for the optics, 61 empty bands, spin-polarised): 2.6 min on 16 vCPUs (Intel Xeon).", "Together these used 4.7 vCPU-hours."]}}